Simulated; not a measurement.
{"formula": "NpCl4", "space_group": "I4_1/amd", "property": "dielectric response", "method": {"name": "r²SCAN+rVV10 finite displacements for the vibrations and the Born charges, by forces and Berry phases, and HSE06 perturbation theory for the electronic permittivity, at 0 K, in its magnetic order and averaged over that order's domains", "program": "dft", "known_error": "In our tests of this method on magnetic insulators in which HSE06 gave a value, most of them with a U, the electronic permittivity was typically 5% from the measured one (12 crystals, whose mean errors reached 10%), and the static one typically 7% (15, many measured at room temperature, whose mean errors reached 21%)."}, "notes": ["Perturbation theory here doesn't take r²SCAN with spin, so the electronic permittivity is HSE06's, on the same structure.", "The indices and the reflectance, at normal incidence, hold well below the gap and above the vibrations, and the polarisability is by Clausius and Mossotti's relation. A single permittivity is a mean over directions, and the single index and the reflectance follow from the mean electronic permittivity. The principal indices are listed lowest first, and the birefringence is their spread.", "Tensors have x along a and y in the plane of a and b, and a Born tensor is that of the atom at its site's listed position, with a row for each direction of the field.", "The listed frequencies are harmonic, at Γ and transverse, with each degenerate set given once. Stability away from Γ wasn't calculated.", "The values leave out spin–orbit coupling.", "The remaining notes are on the crystal's structure and ground state.", "A partly filled 5f shell has several states in r²SCAN, and a calculation can end in one that is up to 0.1 eV per atom above the lowest, with another gap and another ranking of the magnetic orders.", "The ground state's moments on neptunium are the spins alone, without the orbital moments that spin–orbit coupling brings. The real moments on neptunium, and their order, may be quite different, or they may vanish.", "r²SCAN puts the filled 5f levels of neptunium too high and the empty ones too low, so the real gap may be much wider than r²SCAN's, as it was by 1.5 to 2 eV in our tests of three dioxides.", "r²SCAN+rVV10 can choose the wrong magnetic order, or give one to a crystal that really has none."], "caution": "Some of these results are doubtful; see the notes after them.", "values": {"static_permittivity": 14.6, "electronic_permittivity": 4.12, "ionic_permittivity": 10.5, "refractive_index": 2.03, "principal_refractive_indices": [1.911, 2.085, 2.085], "birefringence": 0.174, "reflectance_below_the_gap": 0.115, "electronic_polarisability_Å3_per_formula_unit": 15.6, "static_permittivity_tensor": [[18.3, 0, 0], [0, 18.3, 0], [0, 0, 7.27]], "electronic_permittivity_tensor": [[4.35, 0, 0], [0, 4.35, 0], [0, 0, 3.65]], "born_charges_e": [{"site": "Np", "mean": 5.49, "tensor": [[6.21, 0, 0], [0, 6.21, 0], [0, 0, 4.04]]}, {"site": "Cl", "mean": -1.37, "tensor": [[-0.42, 0, 0], [0, -2.68, 0.52], [0, 0.53, -1.01]]}], "infrared_active_frequencies_cm-1": [85, 144, 152, 220, 259], "permittivity_that_each_adds": [6.63, 0.85, 1.21, 1.8, 0.0], "other_optical_frequencies_cm-1": [20, 52, 53, 54, 78, 97, 125, 178, 182, 194, 215, 263, 275, 302, 319], "highest_polar_longitudinal_frequency_cm-1": 301}, "structure": {"origin_choice": 2, "cell": {"a": 8.283, "c": 7.454}, "sites": [["Np", "4a", 0, 0.75, 0.125], ["Cl", "16h", 0, 0.0622, 0.1974]], "relaxed_in": "r²SCAN+rVV10", "starting_structure": "a measured one from the Crystallography Open Database"}, "ground_state": {"method": "r²SCAN+rVV10", "program": "dft", "energy_above_hull_meV_per_atom": 0, "magnetic_order": "ferromagnetic", "kind_of_order_is_decided_in_this_method": false}, "notes_on_the_results": {"notes": ["Of the 10.5 that the ions add to the mean permittivity, 6.63 comes from the vibration at 85 cm⁻¹ (kinetic energy 77% Cl and 23% Np), 1.80 from that at 220 cm⁻¹ (86% Cl and 14% Np) and 1.21 from that at 152 cm⁻¹ (68% Cl and 32% Np). The polar vibrations' mean frequency, weighted by what each adds and taken over inverse squares, is 100 cm⁻¹.", "The lowest optical vibration's kinetic energy is 100% Cl, and the highest one's 100% Cl.", "The lowest vibration at Γ, at 20 cm⁻¹, is too near zero to tell whether the crystal would distort.", "Where the gap without exact exchange is narrow or closed, as it is here, HSE06's electronic permittivity can be far off.", "The structure's symmetry forbids piezoelectricity.", "For comparison, the crystal was relaxed again and calculated wholly in PBEsol, with a U of 4 eV on Np, without dispersion forces. Its volume there is 0.1% larger. Its gap on the k-mesh is then 1.49 eV. That gives a mean electronic permittivity of 4.66 and a static one of 13.9, with the lowest vibration at 30 cm⁻¹. That relaxation, and any run in PBEsol with phonons or Berry phases, count in this record's times, but not in its values.", "The remaining notes are on the crystal's structure and ground state.", "A distortion to a lower symmetry strains the crystal by up to 0.3% and shifts atoms by up to 0.07 Å, which is averaged out in the structure that is given."]}, "run_times": {"this_property": ["r²SCAN+rVV10 finite-difference Γ-point phonons with their ground state (10 atoms, 100 k-points, spin-polarised): 20 min on 16 vCPUs (AMD EPYC).", "r²SCAN+rVV10 single point with Berry-phase polarisation, 19 runs (10 atoms, 6×6×6 k-mesh, spin-polarised): 77 s to 4.0 min each on 16 vCPUs (AMD EPYC), summing to 51 min.", "HSE06 single point (10 atoms, 32 k-points, spin-polarised): 3.4 min on 16 vCPUs (AMD EPYC).", "HSE06 DFPT permittivity and Born charges with their ground state, with its SCF unconverged (10 atoms, 32 k-points, spin-polarised): 27 s on 32 vCPUs (AMD EPYC).", "HSE06 DFPT permittivity and Born charges with their ground state (10 atoms, 32 k-points, spin-polarised): 60 min on 32 vCPUs (AMD EPYC).", "PBEsol+U single point, 5 runs (spin-polarised): from 26 s (20 atoms, 16 k-points, light settings) to 83 s (20 atoms, 18 k-points) on 4 vCPUs (AMD EPYC), summing to 4.1 min.", "PBEsol+U single point, 2 runs (20 atoms, spin-polarised): 31 s (96 k-points) and 70 s (18 k-points) on 16 vCPUs (AMD EPYC).", "PBEsol+U search for the lowest filling of the orbitals, 2 runs (20 atoms, 9 k-points, spin-polarised, light settings): 19 s to 2.9 min each on 4 vCPUs (AMD EPYC).", "PBEsol+U relaxation (20 atoms, 18 k-points, spin-polarised, 5 steps): 61 s on 16 vCPUs (AMD EPYC).", "PBEsol+U single point with band energies, 2 runs (10 atoms, 180 k-points, spin-polarised): 17 s (bands at 12 k-points) and 21 s (bands at 69 k-points) on 16 vCPUs (AMD EPYC).", "PBEsol+U DFPT Γ-point phonons, permittivity and Born charges with their ground state (10 atoms, 4×4×4 k-mesh, 4×4×4 k-mesh for the field's response in a reduced basis, 8×8×8 k-mesh for the sum of the electric susceptibility, spin-polarised): 8.0 min on 16 vCPUs (AMD EPYC).", "Together these used 56 vCPU-hours."]}}